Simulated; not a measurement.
{"formula": "Bi2Se3", "space_group": "Pnma", "property": "surface energy and band edges", "of": {"face": "(2 0 1)", "termination": "Se, with Bi at 0.93 Å beneath it as cut"}, "method": {"name": "r²SCAN+rVV10 on a slab, with HSE06 for the band edges that are marked so", "program": "dft", "known_error": "In our tests on ten faces, ionisation energies were on average 0.4 eV off in HSE06 and 0.8 in r²SCAN, and up to 1.1 and 1.7 too low (MgO), and seven faces' affinities 0.3 and 0.4 eV off on average, and up to 0.9 and 1.2; the surface energy is untested."}, "notes": ["The band edges are the crystal's own, and leave out the face's states in the gap.", "Layers, chains or molecules can stay where the learned potential left them, with forces under the limit, so the outer atoms' moves are unsure.", "The slab is bare and stoichiometric. A learned potential (PET-OMat) chose its cut and starting positions, from which r²SCAN+rVV10 relaxed it, with its middle held. A reconstruction may have been missed.", "The remaining notes are on the crystal's structure and ground state.", "A real form can lie above another if it is made at high pressure or temperature. DFT can also misrank two forms, as r²SCAN puts rutile above anatase, and hcp Co above bcc.", "Without spin–orbit coupling, the gap in r²SCAN+rVV10 of a compound of Pb, Bi or Po can be far wider than the real one, as it is in PbTe and Bi₂Te₃.", "With spin–orbit coupling a gap in r²SCAN+rVV10 is usually too narrow, so it needn't be nearer the real one than the gap without."], "caution": "The crystal's structure or ground state is in some doubt; see the notes after the results.", "values": {"surface_energy_J_per_m2": 0.34, "ionisation_energy_eV": 5.45, "electron_affinity_eV": 4.19, "ionisation_energy_hse06_eV": 5.62, "electron_affinity_hse06_eV": 4.09, "gap_at_face_eV": 0.97, "filled_surface_states_above_valence_top_eV": 0.14, "empty_surface_states_below_conduction_bottom_eV": 0.16, "tensile_surface_stress_averaged_over_directions_N_per_m": 0.0, "outer_atoms_move_out_from_slab_middle_A": {"Se": -0.1}}, "structure": {"cell": {"a": 11.963, "b": 4.121, "c": 11.541}, "sites": [["Bi", "4c", 0.0147, 0.25, 0.171], ["Bi", "4c", 0.3449, 0.25, 0.9614], ["Se", "4c", 0.0534, 0.25, 0.633], ["Se", "4c", 0.2161, 0.25, 0.3027], ["Se", "4c", 0.3745, 0.25, 0.5531]], "relaxed_in": "r²SCAN+rVV10", "starting_structure": "a measured one from the Crystallography Open Database", "slab": {"atoms": 60, "thickness_A": 15.9, "surface_cell": {"a": 4.12, "b": 26.0, "gamma": 90.0}}}, "ground_state": {"method": "r²SCAN+rVV10", "program": "dft", "energy_above_hull_meV_per_atom": 11, "magnetic_order": "none"}, "notes_on_the_results": {"notes": ["The cut breaks 5.6 Bi–Se (3.08 to 3.11 Å) bonds per nm², besides 3.7 Bi–Se (3.50 Å) contacts, for the two new faces together.", "The values leave out spin–orbit coupling, which takes the crystal's gap from 1.27 to 0.79 eV, and can move both band edges.", "The remaining notes are on the crystal's structure and ground state.", "The crystal lies 11 meV per atom above another structure of this formula, a measured one (COD 9011965) in space group R-3m.", "The ground state's band edges weren't searched for again with spin–orbit coupling, so its gap with that may be too wide."]}, "run_times": {"this_property": ["The learned potential PET-OMat, first guess at the structure, which DFT may not use (20 atoms): 9 s on 4 vCPUs (Intel Xeon).", "The learned potential PET-OMat, screening and relaxations of candidate slabs, 3 runs (at most 128 atoms): from 92 s (1 face) to 9.2 min (14 faces) on 16 vCPUs (AMD EPYC), summing to 12 min.", "r²SCAN+rVV10 relaxation in a fixed cell, 6 runs (cell with vacuum): from 24 s (20 atoms, 8 k-points, 5 steps) to 2.0 min (60 atoms, 6 k-points, 7 steps) on 16 vCPUs (AMD EPYC), summing to 6.9 min.", "r²SCAN+rVV10 single point, 4 runs (20 atoms): from 28 s (30 k-points) to 55 s (10 k-points, cell with vacuum) on 4 vCPUs (AMD EPYC), summing to 2.5 min.", "r²SCAN+rVV10 single point, 8 runs: from 20 s (20 atoms, 98 k-points) to 98 s (60 atoms, 14 k-points, cell with vacuum) on 16 vCPUs (AMD EPYC), summing to 5.8 min.", "r²SCAN+rVV10 single point with band energies, 3 runs (cell with vacuum): from 87 s (40 atoms, 10 k-points, bands at 21 k-points) to 2.3 min (60 atoms, 10 k-points, bands at 21 k-points) on 16 vCPUs (AMD EPYC), summing to 5.9 min.", "r²SCAN+rVV10 single point with band energies, 2 runs (20 atoms, bands at 1 k-point): 23 s (12 k-points) and 36 s (32 k-points) on 4 vCPUs (AMD EPYC).", "HSE06 single point with band energies (20 atoms, 32 k-points, bands at 5 k-points): 62 s on 32 vCPUs (AMD EPYC).", "HSE06 single point, 2 runs (cell with vacuum): 7.9 min (20 atoms, 6 k-points) and 55 min (40 atoms, 3 k-points) on 16 vCPUs.", "HSE06 single point (40 atoms, 4 k-points, cell with vacuum): 25 min on 32 vCPUs (AMD EPYC).", "Together these used 39 vCPU-hours.", "These runs were for 3 cuts of its faces together."]}}